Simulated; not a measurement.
{"formula": "La2NiPt3Ge4", "space_group": "P-4m2", "property": "relaxed structure and formation energy", "method": {"name": "r²SCAN", "program": "dft", "known_error": "On alloys and other crystals with few anions or none in our tests, it missed measured formation enthalpies by 0.05 eV per atom and volumes by 1.5% on average. Its competing phases and elements may have used any of our builds. Put on one zero, their energies agreed within 0.13 meV per atom in nine of ten, but about one magnetic run in fifty ended in another state."}, "notes": ["A learned potential took the relaxation's first steps, and DFT finished it. No distortion of lower symmetry was looked for, except any that an order of spins or orbitals brings, so the crystal may be unstable against one.", "The values with spin–orbit coupling rest on a further run, with no atom moved. All the others leave it out.", "The hull is built from a list of measured and predicted phases of these elements, in the same method. Most of those were relaxed by a learned potential and then loosely by DFT, which in a few left the potential's cell as it was.", "In our tests the cohesive energies of 22 transition metals missed by 0.4 eV per atom on average, and a compound carries its elements' errors in proportion.", "The states at the Fermi level are averaged over about 0.1 eV.", "A label such as Pt1 counts that element's sites, in the structure's order.", "The formation energy is relative to double hcp La, ferromagnetic fcc Ni, fcc Pt and diamond Ge.", "Our list of phases has no other structure of this formula, so none was compared."], "structure": {"cell": {"a": 4.361, "c": 9.992}, "sites": [["La", "2g", 0, 0.5, 0.2496], ["Ni", "1a", 0, 0, 0], ["Pt", "1b", 0.5, 0.5, 0], ["Pt", "2g", 0, 0.5, 0.6252], ["Ge", "1c", 0.5, 0.5, 0.5], ["Ge", "1d", 0, 0, 0.5], ["Ge", "2g", 0, 0.5, 0.8775]], "relaxed_in": "r²SCAN", "before_relaxation": {"source": "a calculated one from the Alexandria database", "space_group": "P-4m2", "cell": {"a": 4.383, "c": 10.095}, "sites": [["La", "2g", 0, 0.5, 0.2474], ["Ni", "1a", 0, 0, 0], ["Pt", "1b", 0.5, 0.5, 0], ["Pt", "2g", 0, 0.5, 0.6287], ["Ge", "1c", 0.5, 0.5, 0.5], ["Ge", "1d", 0, 0, 0.5], ["Ge", "2g", 0, 0.5, 0.8776]]}}, "values": {"formation_energy_eV_per_atom": -0.95, "energy_above_hull_meV_per_atom": 9, "cohesive_energy_eV_per_atom": 5.46, "band_gap_eV": 0.0, "states_at_fermi_level_per_eV_per_atom": 0.58, "unenhanced_sommerfeld_coefficient_mJ_per_K2_per_mol_of_atoms": 1.36, "density_g_per_cm3": 10.59, "volume_Å3_per_atom": 19.0, "magnetic_order": "none", "formation_energy_with_spin_orbit_eV_per_atom": -0.941, "band_gap_with_spin_orbit_eV": 0.0, "states_at_fermi_level_with_spin_orbit_per_eV_per_atom": 0.57, "dimensions_of_bonding": 3, "is_polar": false, "nearest_neighbours_Å": {"Ni–Ge": 2.5, "Pt–Ge": 2.5, "La–Ni": 3.31}, "neighbours": {"La": "2 Ni at 3.31 Å, 6 Pt (2 at 3.31 and 4 at 3.33 Å) and 8 Ge (4 at 3.32 and 4 at 3.33 Å) [1 more Ge at 3.72 Å]", "Ni": "4 Ge at 2.50 Å, 4 Pt at 3.08 Å and 4 La at 3.31 Å", "Pt1": "4 Ge at 2.50 Å, 4 Ni at 3.08 Å and 4 La at 3.31 Å", "Pt2": "5 Ge (4 at 2.51 and 1 at 2.52 Å) and 4 La at 3.33 Å", "Ge1 and Ge2": "4 Pt at 2.51 Å, 4 Ge at 3.08 Å and 4 La at 3.32 Å", "Ge3": "2 Ni at 2.50 Å, 3 Pt (2 at 2.50 and 1 at 2.52 Å) and 4 La at 3.33 Å [1 more La at 3.72 Å]"}, "shortest_distances_of_other_pairs_Å": {"Pt–Pt": 3.97}, "lowest_mixture_of_other_formulas": [{"formula": "LaPt2Ge2", "space_group": "P2_1/c", "share_of_atoms": 0.75, "formation_energy_eV_per_atom": -1.045, "structure_is_from": "the Materials Project"}, {"formula": "LaNi2Ge2", "space_group": "P4/nmm", "share_of_atoms": 0.25, "formation_energy_eV_per_atom": -0.701, "structure_is_by_analogy": true}], "energy_above_that_mixture_meV_per_atom": 9}, "notes_on_the_results": {"notes": ["No lower state came from starting with parallel or opposed spins. The first, coarse run had moments, which died in the relaxation."]}, "run_times": {"relaxation_and_ground_state": ["The learned potential PET-OMat, first guess at the structure, which DFT may not use (10 atoms): 9 s on 4 vCPUs (AMD EPYC).", "r²SCAN single point, 9 runs (10 atoms): from 13 s (200 k-points, light settings) to 35 s (486 k-points) on 4 vCPUs (AMD EPYC), summing to 3.1 min.", "r²SCAN single point, 3 runs (20 atoms, spin-polarised, light settings): from 22 s (98 k-points) to 38 s (128 k-points) on 16 vCPUs (AMD EPYC), summing to 83 s.", "r²SCAN relaxation, 2 runs (10 atoms, 196 k-points, spin-polarised, 5 steps): 16 to 22 s each on 16 vCPUs (AMD EPYC).", "r²SCAN single point with band energies (10 atoms, 256 k-points, bands at 126 k-points): 15 s on 16 vCPUs (AMD EPYC).", "r²SCAN single point with density of states (10 atoms, 147 k-points, 1,176-point k-mesh for the density of states): 35 s on 4 vCPUs (AMD EPYC).", "r²SCAN+SOC single point with density of states (10 atoms, 147 k-points, 1,176-point k-mesh for the density of states): 38 s on 16 vCPUs (AMD EPYC).", "Together these used 62 vCPU-minutes."]}}